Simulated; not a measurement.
{"formula": "MnSnGeO6", "space_group": "P4_2nm", "property": "surface energy and band edges", "of": {"face": "(1 1 0)", "termination": "2 O, with O at 0.12 Å beneath it as cut"}, "method": {"name": "r²SCAN+U (U = 1.7 eV on Mn) on a slab, with HSE06 for the band edges that are marked so", "program": "dft", "known_error": "Magnets with a gap are untested, and on ten faces of other crystals ionisation energies were on average 0.8 eV too low in r²SCAN and 0.4 eV off in HSE06, and up to 1.7 and 1.1 too low. No slab in those tests had a U."}, "notes": ["The slab was started in the crystal's magnetic order, and no other was tried at the face.", "The band edges are the crystal's own, and leave out the face's states in the gap.", "The moments are sizes, for each element's outermost atoms, however deep those lie. Each is within a sphere whose radius is about 0.4 of its atom's shortest bond, so a change in that bond at the face changes the value by that alone.", "The cut breaks 3.5 Ge–O (1.91 Å), 3.5 Mn–O (1.92 Å) and 3.5 Sn–O (2.04 Å) bonds per nm², for the two new faces together.", "With a U, the d or f electrons at a face may have several states, and no other was sought.", "The slab is bare and stoichiometric. A learned potential (PET-OMat) chose its cut and starting positions, from which r²SCAN+U relaxed it, with its middle held. A reconstruction may have been missed.", "The values leave out spin–orbit coupling.", "The remaining notes are on the crystal's structure and ground state.", "In our tests on oxides, the gap in r²SCAN with a U missed measured ones by 0.5 eV on average, and was about as often too wide as too narrow.", "r²SCAN+U can choose the wrong magnetic order, or give one to a crystal that really has none."], "structure": {"cell": {"a": 4.526, "c": 8.97}, "sites": [["Mn", "2a", 0, 0, 0], ["Sn", "2a", 0, 0, 0.3329], ["Ge", "2a", 0, 0, 0.6657], ["O", "4c", 0.1815, 0.1815, 0.8316], ["O", "4c", 0.2003, 0.2003, 0.5096], ["O", "4c", 0.2014, 0.2014, 0.1571]], "relaxed_in": "r²SCAN+U (U = 1.7 eV on Mn)", "starting_structure": "a calculated one from the Alexandria database", "slab": {"atoms": 108, "thickness_A": 19.2, "surface_cell": {"a": 6.4, "b": 8.97, "gamma": 90.0}}}, "values": {"surface_energy_J_per_m2": 1.15, "ionisation_energy_eV": 7.29, "electron_affinity_eV": 6.1, "ionisation_energy_hse06_eV": 8.11, "electron_affinity_hse06_eV": 5.76, "gap_at_face_eV": 0.4, "empty_surface_states_below_conduction_bottom_eV": 0.79, "tensile_surface_stress_averaged_over_directions_N_per_m": 1.1, "outer_atoms_move_out_from_slab_middle_A": {"O": 0.03}, "moment_within_spheres_of_topmost_atoms_μB": {"Mn": {"least": 2.49, "greatest": 3.4}}, "their_moment_within_spheres_in_the_crystal_μB": {"Mn": 2.64}}, "ground_state": {"method": "r²SCAN+U", "program": "dft", "energy_above_hull_meV_per_atom": 42, "magnetic_order": "ferromagnetic"}, "run_times": {"this_property": ["The learned potential PET-OMat, first guess at the structure, which DFT may not use (18 atoms): 11 s on 4 vCPUs (AMD EPYC).", "The learned potential PET-OMat, screening and relaxations of candidate slabs, 4 runs: from 79 s (at most 96 atoms, 1 face) to 3.8 min (at most 96 atoms, 10 faces) on 16 vCPUs (AMD EPYC), summing to 10 min.", "r²SCAN+U relaxation in a fixed cell, 6 runs (spin-polarised, cell with vacuum): from 28 s (54 atoms, 8 k-points, 5 steps) to 4.8 min (108 atoms, 12 k-points, 8 steps) on 16 vCPUs, summing to 14 min.", "r²SCAN+U single point, 12 runs (spin-polarised): from 23 s (54 atoms, 6 k-points, cell with vacuum) to 16 min (90 atoms, 72 k-points, cell with vacuum) on 16 vCPUs, summing to 36 min.", "r²SCAN+U single point, 4 runs (18 atoms, spin-polarised): from 24 s (90 k-points) to 2.0 min (220 k-points) on 4 vCPUs (Intel Xeon), summing to 4.7 min.", "r²SCAN+U single point with band energies, 3 runs (spin-polarised, cell with vacuum): from 4.8 min (90 atoms, 21 k-points, bands at 18 k-points) to 7.6 min (108 atoms, 20 k-points, bands at 16 k-points) on 16 vCPUs (Intel Xeon), summing to 19 min.", "r²SCAN+U single point with band energies (18 atoms, 75 k-points, bands at 1 k-point, spin-polarised): 16 s on 4 vCPUs (Intel Xeon).", "HSE06 single point with band energies (18 atoms, 75 k-points, bands at 1 k-point, spin-polarised): 54 s on 16 vCPUs (Intel Xeon).", "HSE06 single point with band energies (18 atoms, 75 k-points, bands at 1 k-point, spin-polarised): 85 s on 16 vCPUs (AMD EPYC).", "HSE06 single point, 3 runs (spin-polarised, cell with vacuum): from 3.4 min (54 atoms, 6 k-points) to 10 min (54 atoms, 8 k-points) on 16 vCPUs, summing to 17 min.", "Together these used 27 vCPU-hours.", "These runs were for 3 cuts of its faces together."]}}